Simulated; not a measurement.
{"formula": "Sr3GeO5", "space_group": "P4/ncc", "property": "doping limits", "method": {"name": "r²SCAN supercells of the charged native defects, at one k-point, corrected for their size, and set against HSE06's band edges", "program": "VASP 6.6.1, with our DFT code for the band edges and the permittivity, and pydefect 0.10.1 for the correction", "known_error": "Where two crystals' limits differed by 0.75 eV or more, the one with the lower value had reached the higher measured carrier density in 26 of 26 p-type pairs, mostly against three oxides, and 36 of 47 n-type ones, and in wide gaps the limits can be too hopeful by 0.7 eV or more."}, "notes": ["The limits are from vacancies of Sr, Ge and O; the vacancy of a whole GeO₄ ion; interstitial Sr, Ge and O; the antisites O on Sr, O on Ge, Sr on O, Ge on O and Ge on Sr. Net charges are in brackets, with any spin. With its electrons paired, each is taken at its usual charges, or, if it has none, at growing charges of both signs, up to one that is too great for it, and beyond 4 only as far as its ions' full charges lead. Unpaired electrons are tried where one of those states has a level for them. A listed state needn't be the defect's stable one anywhere in the gap, and at a high charge may include carriers that the host traps beside it. No molecular ion was calculated as an interstitial. The supercell has 72 atoms, and its images lie 10.0 Å apart. There, at one mean-value k-point, away from Γ, VASP relaxed 95 defect structures with PBEsol, and then, with r²SCAN, each defect's best at each charge that it held. A relaxation stops, often at its first step in the second functional, once it is predicted to gain under 4 meV more in the first or 8 meV in the second, and that gain is counted. One that runs out of steps may have up to 50 meV left. The size correction (after Kumagai and Oba) uses a static permittivity of 11.0 to 14.0 by axis.", "A limit is the Fermi level at which the first of these native defects costs nothing, and says nothing of whether a dopant dissolves or is shallow.", "The remaining notes are on the crystal's structure and ground state.", "The gap in r²SCAN is typically 20 to 30% too narrow, by our tests."], "caution": "Some of these results are doubtful; see the notes after them.", "values": {"host_band_gap_eV": 4.62, "p_type_limit_above_valence_band_eV": 0.85, "n_type_limit_below_conduction_band_eV": 0.74, "growth_for_these_limits": "the best for each doping"}, "structure": {"origin_choice": 2, "cell": {"a": 7.074, "c": 11.116}, "sites": [["Sr", "4c", 0.25, 0.25, 0.0114], ["Sr", "8f", 0.0558, 0.9442, 0.25], ["Ge", "4b", 0.75, 0.25, 0], ["O", "4c", 0.25, 0.25, 0.2921], ["O", "16g", 0.0755, 0.663, 0.4023]], "relaxed_in": "r²SCAN", "starting_structure": "a calculated one from the Alexandria database"}, "ground_state": {"method": "r²SCAN", "program": "our DFT code", "energy_above_hull_meV_per_atom": 6, "magnetic_order": "none"}, "notes_on_the_results": {"notes": ["Aligned by the mean electrostatic potential, HSE06's valence-band top lies 0.75 eV below r²SCAN's, and its conduction-band bottom 0.21 eV above r²SCAN's, whose gap is 3.67 eV with the supercell's settings. The chemical potentials are bounded by the crystal's competing phases, calculated in our DFT code with r²SCAN at 0 K, and by O₂ at 1000 K and 1 bar, with free energies from CODATA and the NIST-JANAF tables. Any lower form of its own formula is ignored. These energies put the crystal 6 meV per atom above its competing phases of other formulas, which is within the functional's error, so it is taken as level with them, which narrows the chemical potentials' range or fixes them.", "p-type limit: 0.85 eV, counted from the valence-band top into the gap. With the Fermi level there, the O vacancy (2+) costs nothing. This is with chemical potentials, counted from the elements at 0 K, of −4.85 eV for Sr, −5.12 eV for Ge and −1.10 eV for O, in equilibrium with O₂ gas at 1000 K and 1 bar, solid SrO from the Materials Project and solid Sr₂GeO₄ from the Materials Project.", "In that growth, with the Fermi level at the valence-band top, the formation energies, in the order in which the donors would pin it, are −1.70 eV for the O vacancy (2+), −0.35 eV for the GeO₄ vacancy (4+), −0.18 eV for the GeO₄ vacancy (5+, spin 1/2), 0.01 eV for Sr on O (4+), 1.51 eV for interstitial Ge (4+), 0.86 eV for Ge on Sr (2+), 1.32 eV for the GeO₄ vacancy (3+, spin 1/2), 3.47 eV for Ge on O (4+), 1.97 eV for interstitial Sr (2+), 3.54 eV for interstitial Ge (3+, spin 1/2), 1.18 eV for the O vacancy (+, spin 1/2), 4.61 eV for Sr on O (3+, spin 1/2), 4.92 eV for Ge on O (3+, spin 1/2), 4.24 eV for interstitial Ge (2+), 5.43 eV for Sr on O (2+), 6.00 eV for Ge on O (2+), 3.70 eV for Ge on Sr (+, spin 1/2), 5.35 eV for interstitial Sr (+, spin 1/2), 7.77 eV for interstitial Ge (+, spin 1/2), 8.58 eV for Sr on O (+, spin 1/2) and 8.92 eV for Ge on O (+, spin 1/2). Where a defect costs more at a greater charge, by these energies it never takes that charge with the Fermi level in the gap. Around the O vacancy (2+), its 5 nearest Sr (at first 2.44 to 2.60 Å away) move about 0.3 Å outwards.", "n-type limit: 0.74 eV, counted from the conduction-band bottom into the gap. With the Fermi level there, the Sr vacancy (2−) costs nothing. This is with chemical potentials, counted from the elements at 0 K, of −2.29 eV for Sr, 0.00 eV for Ge and −3.66 eV for O, in equilibrium with elemental Ge, solid SrO from the Materials Project and solid Sr₂GeO₄ from the Materials Project.", "In that growth, with the Fermi level at the conduction-band bottom, the formation energies, in the order in which the acceptors would pin it, are −1.48 eV for the Sr vacancy (2−), −1.92 eV for O on Sr (4−), −0.51 eV for interstitial O (2−), −0.94 eV for the Ge vacancy (4−), 0.98 eV for O on Sr (3−, spin 1/2), 1.73 eV for Ge on O (4−), 1.31 eV for the Ge vacancy (3−, spin 1/2), 2.36 eV for O on Ge (4−), 1.89 eV for Ge on O (3−, spin 1/2), 1.66 eV for Ge on O (2−), 2.21 eV for O on Sr (2−), 4.49 eV for O on Ge (3−, spin 1/2), 2.05 eV for interstitial O (−, spin 1/2), 2.74 eV for Ge on O (−, spin 1/2), 7.34 eV for O on Ge (2−), 5.26 eV for O on Sr (−, spin 1/2) and 10.00 eV for O on Ge (−, spin 1/2). Where a defect costs more at a greater charge, by these energies it never takes that charge with the Fermi level in the gap. For O on Ge (6−), Sr on O (2−), Sr on O (4−) and a lower form of Ge on O (4−) there is only a rough estimate from PBEsol, by which each would pin the Fermi level later. Around the Sr vacancy (2−), its 6 nearest O (at first 2.47 to 2.62 Å away) move by up to 0.4 Å outwards.", "HSE06 often falls short in a gap this wide. DD-RSH-CAM, a hybrid whose exact exchange follows the crystal's screening in r²SCAN, puts the band edges 6.3 eV apart, by our DFT code and without spin–orbit coupling. In oxides that is often 0.5 eV or more too wide. With its edges in place of HSE06's, the same defects would give a p-type limit of 2.01 eV and an n-type limit of 1.27 eV. In our tests on four oxides and nitrides, published n-type limits lay within about 0.2 eV of DD-RSH-CAM's, and three p-type ones between the two hybrids'.", "O on Sr (2+), O on Sr (+), O on Ge (2+), O on Ge (+), Ge on O (6+), Ge on O (5+) and the Sr vacancy (−) are left out, since each doesn't hold that charge here, and takes electrons from the valence band or from distant atoms. Whether a defect holds a charge was tested only in PBEsol or r²SCAN, so a state that is left out might be held with the Fermi level between r²SCAN's band edge and HSE06's. One of the runs for O on Sr (2+) gave no usable energy, so a cheaper form may have been missed."]}, "run_times": {"this_property": ["Our DFT code, r²SCAN single point (36 atoms, 16 k-points): 12 s on 4 vCPUs (Intel Xeon).", "Our DFT code, HSE06 single point with band energies (36 atoms, 18 k-points, bands at 1 k-point): 2.5 min on 16 vCPUs (Intel Xeon).", "Our DFT code, r²SCAN single point with band energies (36 atoms, 32 k-points, bands at 4 k-points): 21 s on 4 vCPUs (Intel Xeon).", "Our DFT code, r²SCAN DFPT Γ-point phonons, permittivity and Born charges with their ground state (36 atoms, 16 k-points, further k-points of its own for the field's response): 1.8 min on 16 vCPUs (AMD EPYC).", "pydefect, finite-size charge corrections, 132 runs: 2 to 3 s each on 4 vCPUs, summing to 5.2 min.", "Our DFT code, r²SCAN DFPT permittivity and Born charges with their ground state (36 atoms, 16 k-points, further k-points of its own for the field's response): 30 s on 16 vCPUs (AMD EPYC).", "Our DFT code, RPA@r²SCAN dielectric matrix at one q-point with its ground state (36 atoms, 2 k-points, 2,320 empty bands, 100 eV screening cutoff): 4.8 min on 16 vCPUs (Intel Xeon).", "Our DFT code, DD-RSH-CAM single point (36 atoms, 18 k-points): 2.9 min on 16 vCPUs (Intel Xeon).", "Our DFT code, DD-RSH-CAM's screened stand-in single point with band energies (36 atoms, 18 k-points, bands at 1 k-point): 1.7 min on 16 vCPUs (AMD EPYC).", "Its runs, timed or not, include those on the perfect crystal, and any on an element, but not those behind its hull of competing phases."]}}